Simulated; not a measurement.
{"formula": "CsK2Sc(PO4)2", "space_group": "P-3m1", "property": "elastic stiffness", "method": {"name": "r²SCAN, from the stresses under strains of about 1% with the atoms relaxed, at 0 K", "program": "dft", "known_error": "In our tests of r²SCAN on semiconductors and insulators without moments, the bulk modulus was typically 6% from the measured one (167 crystals), and the shear modulus 4%, mostly too high (57)."}, "notes": ["The constants are the independent ones, in Voigt's notation, with x along a and y in the plane of a and b.", "The first three moduli are a polycrystal's, as Hill's means of Reuss's and Voigt's bounds, and they give the sound speeds and the Debye temperature. The hydrostatic bulk modulus is a single crystal's, in the limit of zero pressure. The minimum conductivity is Cahill's estimate of what vibrations alone would carry in the same solid fully disordered, at high temperature, and isn't the crystal's.", "An elastically stable crystal can still have unstable vibrations.", "The remaining notes are on the crystal's structure and ground state.", "The gap in r²SCAN is typically 20 to 30% too narrow, by our tests."], "values": {"bulk_modulus_GPa": 69.3, "shear_modulus_GPa": 41.4, "young_modulus_GPa": 103, "poisson_ratio": 0.25, "elastically_stable": true, "elastic_constants_GPa": {"C11": 168, "C12": 48.5, "C13": 44.2, "C33": 70.7, "C44": 36.8, "C14": -9.9}, "density_g_per_cm3": 3.59, "hydrostatic_bulk_modulus_GPa": 62.9, "bulk_modulus_bounds_GPa": [62.9, 75.7], "shear_modulus_bounds_GPa": [38.0, 44.7], "universal_anisotropy_index": 1.1, "bulk_over_shear_modulus": 1.68, "young_moduli_along_x_y_z_GPa": [134, 134, 52.7], "linear_compressibilities_along_x_y_z_per_TPa": [2.32, 2.32, 11.2], "longitudinal_sound_speed_km_per_s": 5.89, "transverse_sound_speed_km_per_s": 3.4, "mean_sound_speed_km_per_s": 3.77, "debye_temperature_K": 458, "minimum_lattice_thermal_conductivity_W_per_m_K": 1.2}, "structure": {"cell": {"a": 5.507, "c": 7.863}, "sites": [["Cs", "1a", 0, 0, 0], ["K", "2d", "1/3", "2/3", 0.2563], ["Sc", "1b", 0, 0, 0.5], ["P", "2d", "1/3", "2/3", 0.7201], ["O", "2d", "1/3", "2/3", 0.9125], ["O", "6i", 0.1807, 0.8193, 0.6519]], "relaxed_in": "r²SCAN", "starting_structure": "a measured one from the Crystallography Open Database"}, "ground_state": {"method": "r²SCAN", "program": "dft", "energy_above_hull_meV_per_atom": 0, "magnetic_order": "none"}, "run_times": {"this_property": ["r²SCAN relaxation in a fixed cell for the elastic constants, 5 runs (14 atoms, 108 k-points): from 7 s (2 steps) to 19 s (7 steps) on 16 vCPUs (AMD EPYC), summing to 69 s."]}}